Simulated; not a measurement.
{"formula": "YSiSe3", "space_group": "P2_1/c", "property": "effective masses", "method": {"name": "r²SCAN without spin–orbit coupling or phonons, as the bare bands' conductivity masses, averaged over each edge's carriers at 300 K", "program": "The DFT code and BoltzTraP2 26.3.1", "known_error": "In our tests against HSE06 with spin–orbit coupling, r²SCAN's mean masses were 8% off for the electrons of 12 semiconductors and 13% off for the holes of nine, which were mostly too light."}, "notes": ["A carrier's mass is the harmonic mean over directions.", "The distance to the next band is the least at one k-point, among the states within 0.1 eV of the edge.", "Coordinates of k are in the reciprocal axes of the conventional cell.", "The remaining notes are on the crystal's structure and ground state.", "The gap in r²SCAN is typically 20 to 30% too narrow, by our tests."], "structure": {"cell": {"a": 6.759, "b": 7.465, "c": 11.584, "beta": 122.96}, "sites": [["Y", "4e", 0.2043, 0.1239, 0.2512], ["Si", "4e", 0.1421, 0.6029, 0.0637], ["Se", "4e", 0.0806, 0.1747, 0.9275], ["Se", "4e", 0.2777, 0.6933, 0.9328], ["Se", "4e", 0.4171, 0.0267, 0.7646]], "relaxed_in": "r²SCAN", "starting_structure": "a calculated one from the Alexandria database"}, "values": {"electron_mass_mₑ": 1.9, "electron_masses_by_direction_mₑ": {"at 17° from a": 1.0, "at 17° from the normal to the ab plane": 2.9, "along b": 3.5}, "electron_density_of_states_mass_mₑ": 4.1, "effective_density_of_conduction_states_at_300_K_per_cm3": 2.1e+20, "conduction_bottom_at": "near k = (0.41, 0.07, −0.37)", "distance_to_the_next_conduction_band_eV": 0.0, "hole_mass_mₑ": 0.93, "hole_masses_by_direction_mₑ": {"at 7° from the normal to the ab plane": 0.47, "at 7° from a": 1.5, "along b": 2.3}, "hole_density_of_states_mass_mₑ": 1.2, "effective_density_of_valence_states_at_300_K_per_cm3": 3.2e+19, "valence_top_at": "Γ", "distance_to_the_next_valence_band_eV": 0.29}, "ground_state": {"method": "r²SCAN", "program": "dft", "energy_above_hull_meV_per_atom": 28, "magnetic_order": "none"}, "run_times": {"this_property": ["r²SCAN single point with band energies, 6 runs (20 atoms, 24 k-points): from 12 s (bands at 39 k-points) to 52 s (bands at 320 k-points) on 16 vCPUs (AMD EPYC), summing to 3.4 min.", "r²SCAN single point with band energies (20 atoms, 24 k-points, bands at 1 k-point): 15 s on 4 vCPUs (AMD EPYC).", "BoltzTraP2, band interpolation and Boltzmann transport (20 atoms, 7 bands, 709 irreducible k-points): 19 s on 4 vCPUs (Intel Xeon).", "Together these used 57 vCPU-minutes."]}}